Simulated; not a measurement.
{"series": "The resistance of the Σ77 (8-23)[11-2] symmetric tilt boundary in cubic conductors", "what_changes": "the conductor, and with it any crystal structure and the boundary's lowest form, such as which element lies on its plane", "about": "These values are gathered from the members' own records, and the series may have further members that aren't given here. A pair of members is compared in the methods that have both. The methods disagree on it if two put it in opposite orders, each by more than any stated margin, and it's otherwise too close to tell if one is within that margin. Signs are counted likewise. A percentage is null where the mean size is within the margin. Agreement between methods doesn't show that they're right.", "quantities": [{"quantity": "the specific resistance at 300 K, in fΩ m²", "methods_and_checks": [{"for": ["Cu (fcc)", "Al (fcc)", "Rh (fcc)"], "about": "Landauer transmission from plane-wave DFT, in r²SCAN, PBEsol and LAK (the meta-GGA of Lebeda, Aschebrock and Kümmel), across one flat, ordered boundary that r²SCAN relaxed from potentials' proposals. The resistance leaves out the perfect crystals' ballistic one. This method missed its lab check. As a share of what measured polycrystals show for each boundary crossed, which is itself uncertain by up to twofold, the median resistance of clean coincidence boundaries was about 90% in Al, 20% in Cu and 20% in Ni. Against less certain measurements it was about 50% in Au and 80% in Mo. Aluminium's coherent twin resisted 9 times as much as in its one measurement, in each of two programs. Earlier studies by this method missed too, as real boundaries in bulk metals resisted more than the calculated ones."}, {"for": ["CoAl (CsCl type)"], "about": "The resistance leaves out the perfect crystals' ballistic one. We found no usable measurement of the resistance of a boundary or fault in such a compound. On elemental metals' clean boundaries this method missed its lab check, as in earlier studies, since real polycrystals resisted up to several times as much."}, {"for": ["Ir (fcc)", "W (bcc)"], "about": "Landauer transmission from plane-wave DFT, in r²SCAN, PBEsol, LAK (the meta-GGA of Lebeda, Aschebrock and Kümmel) and PBEsol+SOC (with spin–orbit coupling), across one flat, ordered boundary that r²SCAN relaxed from potentials' proposals. The resistance leaves out the perfect crystals' ballistic one. This method missed its lab check. As a share of what measured polycrystals show for each boundary crossed, which is itself uncertain by up to twofold, the median resistance of clean coincidence boundaries was about 90% in Al, 20% in Cu and 20% in Ni. Against less certain measurements it was about 50% in Au and 80% in Mo. Aluminium's coherent twin resisted 9 times as much as in its one measurement, in each of two programs. Earlier studies by this method missed too, as real boundaries in bulk metals resisted more than the calculated ones."}, {"for": ["IrAl (CsCl type)"], "about": "Landauer transmission from plane-wave DFT, in r²SCAN, PBEsol, LAK (the meta-GGA of Lebeda, Aschebrock and Kümmel) and PBEsol+SOC (with spin–orbit coupling), across one flat, ordered boundary that r²SCAN relaxed from potentials' proposals. The resistance leaves out the perfect crystals' ballistic one. We found no usable measurement of the resistance of a boundary or fault in such a compound. On elemental metals' clean boundaries this method missed its lab check, as in earlier studies, since real polycrystals resisted up to several times as much."}, {"for": ["NiAl (CsCl type)", "RhAl (CsCl type)", "RuAl (CsCl type)"], "about": "Landauer transmission from plane-wave DFT, in r²SCAN, PBEsol and LAK (the meta-GGA of Lebeda, Aschebrock and Kümmel), across one flat, ordered boundary that r²SCAN relaxed from potentials' proposals. The resistance leaves out the perfect crystals' ballistic one. We found no usable measurement of the resistance of a boundary or fault in such a compound. On elemental metals' clean boundaries this method missed its lab check, as in earlier studies, since real polycrystals resisted up to several times as much."}], "members": [{"member": "Cu (fcc)", "r²SCAN": 0.144, "PBEsol": 0.142, "LAK": 0.149}, {"member": "Al (fcc)", "r²SCAN": 0.294, "PBEsol": 0.261, "LAK": 0.303}, {"member": "CoAl (CsCl type)"}, {"member": "Ir (fcc)", "note": "In PBEsol+SOC: the program didn't reach its target for the k-points.", "r²SCAN": 0.433, "PBEsol": 0.424, "LAK": 0.455, "PBEsol+SOC": 0.472}, {"member": "IrAl (CsCl type)", "note": "In r²SCAN, PBEsol, LAK and PBEsol+SOC: a crystal's potential in the slab strays from its bulk's by over 0.15 eV somewhere, so the slab may be too short. In the transmission's longer slab r²SCAN leaves a force of 0.20 eV/Å on a relaxed atom.", "r²SCAN": 6.18, "PBEsol": 5.5, "LAK": 7.63, "PBEsol+SOC": 6.43}, {"member": "NiAl (CsCl type)", "r²SCAN": 0.549, "PBEsol": 0.528, "LAK": 0.583}, {"member": "Rh (fcc)", "note": "Few or none of the search's random starts led straight to this form, so a lower one may well exist.", "r²SCAN": 0.284, "PBEsol": 0.291, "LAK": 0.277}, {"member": "RhAl (CsCl type)", "r²SCAN": 2.84, "PBEsol": 2.72, "LAK": 3.05}, {"member": "RuAl (CsCl type)", "r²SCAN": 0.853, "PBEsol": 0.805, "LAK": 0.917}, {"member": "W (bcc)", "note": "In the transmission's longer slab r²SCAN leaves a force of 0.10 eV/Å on a relaxed atom.", "r²SCAN": 1.52, "PBEsol": 1.41, "LAK": 1.75, "PBEsol+SOC": 1.73}]}]}